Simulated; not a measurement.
{"formula": "CaMg7Ni5", "space_group": "Imm2", "property": "orbital make-up of the electronic states", "method": {"name": "r²SCAN, with Löwdin's projections of the states", "program": "our DFT code", "known_error": "In our tests on 61 crystals, our DFT code and VASP agreed within 0.05 eV on a centre and 1 point on a share nine times in ten, but another choice of orbitals often changes a share by 10 to 60% of itself, and typically moves a centre by 0.1 eV, or by 0.3 for an early metal's d and 0.7 for a metal's p."}, "notes": ["Our DFT code projects the states on free atoms' orbitals, made orthogonal by Löwdin's method, and our own script averages over energy, so counts and shares are approximate.", "A shell's centre is the mean energy of the middle 80% of its filled states, over all its element's atoms, and its marks are the means around their 10% and 90% points. Its count includes its share of the bonds, so a formally empty shell has one too.", "Energies are from the Fermi level, and states are counted down to −12 eV. A shell may have gaps between its marks, so its centre is a mean and needn't be a level. Weight in a distant band can pull a mark far out, and the centre too.", "Densities of states are of both spins, and are converged to about 5%, except beside narrow peaks and in dips. Those at the Fermi level are averaged over about 0.1 eV, so beside a steep edge they take in its tail.", "The empty d shell of Ca is projected on for the shares, and not for the counts.", "The d shell of Ca is wide enough to take in part of the neighbours' states, so its weight at the Fermi level can be too high."], "caution": "Some of these results are doubtful; see the notes after them.", "structure": {"cell": {"a": 5.268, "b": 9.012, "c": 9.054}, "sites": [["Ca", "2a", 0, 0, 0], ["Mg", "2a", 0, 0, 0.3197], ["Mg", "2a", 0, 0, 0.6499], ["Mg", "2b", 0, 0.5, 0.245], ["Mg", "4d", 0, 0.2945, 0.4851], ["Mg", "4d", 0, 0.3405, 0.9581], ["Ni", "2b", 0, 0.5, 0.7056], ["Ni", "8e", 0.2421, 0.243, 0.2227]], "relaxed_in": "r²SCAN", "starting_structure": "a calculated one from the Alexandria database"}, "values": {"filled_shells": {"Ni 3d": {"electrons_per_atom": 9.1, "centre_eV": -1.51, "lower_mark_eV": -2.5, "upper_mark_eV": -0.6}}, "states_at_the_fermi_level_per_eV_per_atom": 0.5, "mean_states_per_eV_per_atom_in_ranges_from_the_fermi_level": {"−1.5 to 0 eV": 1.38, "−0.3 to 0 eV": 0.58, "0 to 0.3 eV": 0.49, "0 to 1.5 eV": 0.45}, "shares_at_the_fermi_level_percent": {"Ni 3d": 42, "Ca 3d": 8, "the rest": 51}, "states_at_the_fermi_level_per_eV_per_atom_of_its_element": {"Ca 3d": 0.5, "Ni 3d": 0.55}}, "ground_state": {"method": "r²SCAN", "program": "our DFT code", "energy_above_hull_meV_per_atom": 72, "magnetic_order": "none"}, "notes_on_the_results": {"notes": ["Within 1.5 eV of the Fermi level the density of states, per eV and atom and averaged over about 0.1 eV, is highest (2.47) at −1.40 eV. It stays above half of that from −2.43 to −0.63 eV, which reaches beyond those 1.5 eV. Within 1.5 eV of the Fermi level it is lowest (0.37) at +1.00 eV.", "The rest of the states lies in shells that aren't named, such as most elements' outer s, or in no orbital, as between the atoms. At the Fermi level it is so large that the named shells are a poor description. Most metals' empty p shells aren't projected on, so their neighbours' counts and shares take in part of that weight."]}, "run_times": {"this_property": ["Our DFT code, r²SCAN single point with density of states, 2 runs (13 atoms, 8×8×8 k-mesh, 15×15×15 k-mesh for the density of states): 2.0 to 2.6 min each on 16 vCPUs.", "Of these, the runs added for the analysis of the shells (methods run: r²SCAN) used 32 vCPU-minutes.", "Of these, the runs added for the analysis of the Fermi level (methods run: r²SCAN) used 42 vCPU-minutes.", "A calculation may also rest on runs that weren't added for it."]}}